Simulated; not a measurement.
{"formula": "PaVO5", "space_group": "C2/c", "property": "band gap", "method": {"name": "HSE06, without phonons or spin–orbit coupling, but for the values that name the coupling", "program": "dft", "known_error": "In our three tests on gaps that end in an empty f level, HSE06 without spin–orbit coupling lay 0 to 1.1 eV above the measured optical gap."}, "notes": ["HSE06's band edges were sought on its k-mesh, at points where the ground state's bands lie at or near their edges, and where its own levels pointed to a narrower gap. So a place that symmetry doesn't fix is usually taken from those bands, and is only rough.", "The change that spin–orbit coupling makes to the gap is from HSE06 made self-consistent with it.", "Coordinates of k are in the reciprocal axes of the conventional cell.", "The remaining notes are on the crystal's structure and ground state.", "Few compounds of Pa have been made, so a missing competing phase is likelier than usual."], "values": {"band_gap_eV": 4.43, "gap_type": "indirect", "valence_top_at": "zone-boundary point k = (0, 1, 0)", "conduction_bottom_at": "near k = (0, 0.5, 0)", "least_direct_gap_eV": 4.47, "least_direct_gap_at": "near k = (0, 0.5, 0)", "band_gap_with_spin_orbit_eV": 4.29, "least_direct_gap_with_spin_orbit_eV": 4.33}, "structure": {"cell": {"a": 8.331, "b": 8.131, "c": 8.102, "beta": 119.58}, "sites": [["Pa", "4a", 0, 0, 0], ["V", "4e", 0, 0.3841, 0.25], ["O", "4e", 0, 0.9343, 0.25], ["O", "8f", -0.0077, 0.2612, 0.0749], ["O", "8f", 0.1951, 0.5015, 0.343]], "relaxed_in": "r²SCAN", "starting_structure": "a calculated one from the Alexandria database"}, "ground_state": {"method": "r²SCAN", "program": "dft", "energy_above_hull_meV_per_atom": 0, "band_gap_eV": 3.2, "band_gap_with_spin_orbit_eV": 3.05, "magnetic_order": "none"}, "run_times": {"this_property": ["HSE06 single point with band energies, 2 runs (14 atoms, bands at 2 k-points): 21 s (18 k-points) and 56 s (32 k-points) on 16 vCPUs (AMD EPYC).", "HSE06+SOC single point with band energies (14 atoms, 18 k-points, bands at 2 k-points): 2.5 min on 16 vCPUs (AMD EPYC).", "Together these used 61 vCPU-minutes."]}}